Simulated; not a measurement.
{"series": "Ions by the loss of NH2 from MoClₙ(NH2), in the gas", "what_changes": "the number of Cl ligands, n", "about": "These values are gathered from the members' own records, and the series may have further members that aren't given here. A pair of members is compared in the methods that have both. The methods disagree on it if two put it in opposite orders, each by more than any stated margin, and it's otherwise too close to tell if one is within that margin. Signs are counted likewise. A percentage is null where the mean size is within the margin. Agreement between methods doesn't show that they're right.", "quantities": [{"quantity": "the threshold at 0 K of dissociative attachment, with the electron on what is lost, in eV", "methods_and_checks": ["A threshold is the least energy that an electron has to bring for the parts at rest, with no barrier or resonance calculated, and a negative one means that the step gives out energy. Single points in PySCF, in a triple-zeta basis with diffuse functions (quadruple zeta for CCSD(T)), on ωB97X-D3(BJ) structures, with a shared spin–orbit shift and, unless the value is vertical, zero-point energy. A member may never have been made. Each ion has the lowest form that any start reached. Other isomers weren't searched for, and may lie lower. Thresholds of attachment aren't checked against measurements."], "members": [{"member": "e⁻ + Mo(NH2) → Mo + NH2⁻", "note": "Mo(NH2) keeps 1 imaginary mode, of up to 197i cm⁻¹, which pushing the atoms that way didn't remove.", "ωB97M-V": 2.09, "PBE0-D3(BJ)": 2.1, "r²SCAN-D4": 2.06, "B2GP-PLYP-D3(BJ)": 2.12, "CCSD(T)": 1.97}, {"member": "e⁻ + MoCl(NH2) → MoCl + NH2⁻", "ωB97M-V": 2.69, "PBE0-D3(BJ)": 2.77, "r²SCAN-D4": 2.76, "B2GP-PLYP-D3(BJ)": 2.78, "CCSD(T)": 2.72}, {"member": "e⁻ + MoCl2(NH2) → MoCl2 + NH2⁻", "ωB97M-V": 2.96, "PBE0-D3(BJ)": 3.06, "r²SCAN-D4": 3.05, "B2GP-PLYP-D3(BJ)": 3.06, "CCSD(T)": 2.97}, {"member": "e⁻ + MoCl3(NH2) → MoCl3 + NH2⁻", "ωB97M-V": 2.34, "PBE0-D3(BJ)": 2.49, "r²SCAN-D4": 2.59, "B2GP-PLYP-D3(BJ)": 2.5, "CCSD(T)": 2.35}, {"member": "e⁻ + MoCl4(NH2) → MoCl4 + NH2⁻", "ωB97M-V": 1.37, "PBE0-D3(BJ)": 1.57, "r²SCAN-D4": 1.67, "B2GP-PLYP-D3(BJ)": 1.65, "CCSD(T)": 1.53}, {"member": "e⁻ + MoCl5(NH2) → MoCl5 + NH2⁻", "ωB97M-V": 0.56, "PBE0-D3(BJ)": 0.84, "r²SCAN-D4": 1.02, "B2GP-PLYP-D3(BJ)": 1.09, "CCSD(T)": 0.9}], "agreement": {"margin": 0.05, "all methods": {"on_each_member's_sign": {"agree": 6, "disagree": 0}, "on_each_pair's_order": {"agree": 15, "disagree": 0}}, "PBE0-D3(BJ) against ωB97M-V": {"on_each_member's_sign": {"agree": 6, "disagree": 0}, "on_each_pair's_order": {"agree": 15, "disagree": 0}, "mean_difference": 0.137, "mean_absolute_difference_as_percent_of_the_mean_size": 6.8, "mean_absolute_difference_in_changes_between_members_as_percent_of_their_mean_size": 10.9}, "r²SCAN-D4 against ωB97M-V": {"on_each_member's_sign": {"agree": 6, "disagree": 0}, "on_each_pair's_order": {"agree": 15, "disagree": 0}, "mean_difference": 0.19, "mean_absolute_difference_as_percent_of_the_mean_size": 10.0, "mean_absolute_difference_in_changes_between_members_as_percent_of_their_mean_size": 20.4}, "B2GP-PLYP-D3(BJ) against ωB97M-V": {"on_each_member's_sign": {"agree": 6, "disagree": 0}, "on_each_pair's_order": {"agree": 15, "disagree": 0}, "mean_difference": 0.198, "mean_absolute_difference_as_percent_of_the_mean_size": 9.9, "mean_absolute_difference_in_changes_between_members_as_percent_of_their_mean_size": 19.3}, "CCSD(T) against ωB97M-V": {"on_each_member's_sign": {"agree": 6, "disagree": 0}, "on_each_pair's_order": {"agree": 15, "disagree": 0}, "mean_difference": 0.0717, "mean_absolute_difference_as_percent_of_the_mean_size": 5.6, "mean_absolute_difference_in_changes_between_members_as_percent_of_their_mean_size": 17.1}}}, {"quantity": "the threshold at 0 K of dissociative ionisation, in eV", "methods_and_checks": ["A threshold is the least energy that an electron has to bring for the parts at rest, with no barrier or resonance calculated, and a negative one means that the step gives out energy. Single points in PySCF, in a triple-zeta basis with diffuse functions (quadruple zeta for CCSD(T)), on ωB97X-D3(BJ) structures, with a shared spin–orbit shift and, unless the value is vertical, zero-point energy. A member may never have been made. Each ion has the lowest form that any start reached. Other isomers weren't searched for, and may lie lower. The check that follows covers only the members that are marked as within it. On 16 measured thresholds of dissociative ionisation (of halomethanes, three hydrides and three carbonyls), ωB97M-V is off by a mean of 0.25 eV (2.1%), which passes the limit of 3% that was set beforehand, as do its trends."], "members": [{"member": "e⁻ + Mo(NH2) → Mo⁺ + NH2 + 2 e⁻", "note": "Mo(NH2) keeps 1 imaginary mode, of up to 197i cm⁻¹, which pushing the atoms that way didn't remove.", "ωB97M-V": 9.67, "PBE0-D3(BJ)": 9.83, "r²SCAN-D4": 10.07, "B2GP-PLYP-D3(BJ)": 9.74, "CCSD(T)": 9.78}, {"member": "e⁻ + MoCl(NH2) → MoCl⁺ + NH2 + 2 e⁻", "ωB97M-V": 11.35, "PBE0-D3(BJ)": 11.45, "r²SCAN-D4": 11.6, "B2GP-PLYP-D3(BJ)": 11.46, "CCSD(T)": 11.59}, {"member": "e⁻ + MoCl2(NH2) → MoCl2⁺ + NH2 + 2 e⁻", "ωB97M-V": 12.32, "PBE0-D3(BJ)": 12.24, "r²SCAN-D4": 12.1, "B2GP-PLYP-D3(BJ)": 12.26, "CCSD(T)": 12.31}, {"member": "e⁻ + MoCl3(NH2) → MoCl3⁺ + NH2 + 2 e⁻", "ωB97M-V": 12.12, "PBE0-D3(BJ)": 12.01, "r²SCAN-D4": 11.89, "B2GP-PLYP-D3(BJ)": 12.01, "CCSD(T)": 12.06}, {"member": "e⁻ + MoCl4(NH2) → MoCl4⁺ + NH2 + 2 e⁻", "ωB97M-V": 11.01, "PBE0-D3(BJ)": 10.91, "r²SCAN-D4": 10.82, "B2GP-PLYP-D3(BJ)": 10.9, "CCSD(T)": 11.04}, {"member": "e⁻ + MoCl5(NH2) → MoCl5⁺ + NH2 + 2 e⁻", "ωB97M-V": 10.7, "PBE0-D3(BJ)": 10.55, "r²SCAN-D4": 10.44, "B2GP-PLYP-D3(BJ)": 10.62, "CCSD(T)": 10.78}], "agreement": {"margin": 0.05, "all methods": {"on_each_member's_sign": {"agree": 6, "disagree": 0}, "on_each_pair's_order": {"agree": 15, "disagree": 0}}, "PBE0-D3(BJ) against ωB97M-V": {"on_each_member's_sign": {"agree": 6, "disagree": 0}, "on_each_pair's_order": {"agree": 15, "disagree": 0}, "mean_difference": -0.03, "mean_absolute_difference_as_percent_of_the_mean_size": 1.0, "mean_absolute_difference_in_changes_between_members_as_percent_of_their_mean_size": 12.3}, "r²SCAN-D4 against ωB97M-V": {"on_each_member's_sign": {"agree": 6, "disagree": 0}, "on_each_pair's_order": {"agree": 15, "disagree": 0}, "mean_difference": -0.0417, "mean_absolute_difference_as_percent_of_the_mean_size": 2.3, "mean_absolute_difference_in_changes_between_members_as_percent_of_their_mean_size": 26.7}, "B2GP-PLYP-D3(BJ) against ωB97M-V": {"on_each_member's_sign": {"agree": 6, "disagree": 0}, "on_each_pair's_order": {"agree": 15, "disagree": 0}, "mean_difference": -0.03, "mean_absolute_difference_as_percent_of_the_mean_size": 0.8, "mean_absolute_difference_in_changes_between_members_as_percent_of_their_mean_size": 9.3}, "CCSD(T) against ωB97M-V": {"on_each_member's_sign": {"agree": 6, "disagree": 0}, "on_each_pair's_order": {"agree": 15, "disagree": 0}, "mean_difference": 0.065, "mean_absolute_difference_as_percent_of_the_mean_size": 0.8, "mean_absolute_difference_in_changes_between_members_as_percent_of_their_mean_size": 10.7}}}, {"quantity": "the threshold at 0 K of dissociative attachment, with the electron on what remains, in eV", "methods_and_checks": ["A threshold is the least energy that an electron has to bring for the parts at rest, with no barrier or resonance calculated, and a negative one means that the step gives out energy. Single points in PySCF, in a triple-zeta basis with diffuse functions (quadruple zeta for CCSD(T)), on ωB97X-D3(BJ) structures, with a shared spin–orbit shift and, unless the value is vertical, zero-point energy. A member may never have been made. Each ion has the lowest form that any start reached. Other isomers weren't searched for, and may lie lower. Thresholds of attachment aren't checked against measurements."], "members": [{"member": "e⁻ + Mo(NH2) → Mo⁻ + NH2", "note": "Mo(NH2) keeps 1 imaginary mode, of up to 197i cm⁻¹, which pushing the atoms that way didn't remove.", "ωB97M-V": 2.14, "PBE0-D3(BJ)": 2.29, "r²SCAN-D4": 2.27, "B2GP-PLYP-D3(BJ)": 2.2, "CCSD(T)": 1.99}, {"member": "e⁻ + MoCl(NH2) → MoCl⁻ + NH2", "note": "The quintet of MoCl⁻ lies too close to its septet to be sure of its spin.", "ωB97M-V": 2.24, "PBE0-D3(BJ)": 2.17, "r²SCAN-D4": 2.11, "B2GP-PLYP-D3(BJ)": 2.35, "CCSD(T)": 2.22}, {"member": "e⁻ + MoCl2(NH2) → MoCl2⁻ + NH2", "ωB97M-V": 1.28, "PBE0-D3(BJ)": 1.22, "r²SCAN-D4": 1.24, "B2GP-PLYP-D3(BJ)": 1.34, "CCSD(T)": 1.24}, {"member": "e⁻ + MoCl3(NH2) → MoCl3⁻ + NH2", "ωB97M-V": 0.49, "PBE0-D3(BJ)": 0.64, "r²SCAN-D4": 0.81, "B2GP-PLYP-D3(BJ)": 0.75, "CCSD(T)": 0.59}, {"member": "e⁻ + MoCl4(NH2) → MoCl4⁻ + NH2", "note": "CCSD(T) is unsure, since its triples move it by 0.78 eV for this value.", "ωB97M-V": -0.88, "PBE0-D3(BJ)": -0.58, "r²SCAN-D4": -0.3, "B2GP-PLYP-D3(BJ)": -0.37, "CCSD(T)": -0.58}, {"member": "e⁻ + MoCl5(NH2) → MoCl5⁻ + NH2", "note": "ωB97M-V is 0.58 eV from CCSD(T) for this value, so the main value is unsure. CCSD(T) is unsure, since its triples move it by 1.08 eV for this value.", "ωB97M-V": -3.16, "PBE0-D3(BJ)": -2.72, "r²SCAN-D4": -2.33, "B2GP-PLYP-D3(BJ)": -2.24, "CCSD(T)": -2.58}], "agreement": {"margin": 0.05, "all methods": {"on_each_member's_sign": {"agree": 6, "disagree": 0}, "on_each_pair's_order": {"agree": 14, "disagree": 1}}, "PBE0-D3(BJ) against ωB97M-V": {"on_each_member's_sign": {"agree": 6, "disagree": 0}, "on_each_pair's_order": {"agree": 14, "disagree": 1}, "mean_difference": 0.152, "mean_absolute_difference_as_percent_of_the_mean_size": 11.5, "mean_absolute_difference_in_changes_between_members_as_percent_of_their_mean_size": 9.9}, "r²SCAN-D4 against ωB97M-V": {"on_each_member's_sign": {"agree": 6, "disagree": 0}, "on_each_pair's_order": {"agree": 14, "disagree": 1}, "mean_difference": 0.282, "mean_absolute_difference_as_percent_of_the_mean_size": 19.9, "mean_absolute_difference_in_changes_between_members_as_percent_of_their_mean_size": 18.6}, "B2GP-PLYP-D3(BJ) against ωB97M-V": {"on_each_member's_sign": {"agree": 6, "disagree": 0}, "on_each_pair's_order": {"agree": 15, "disagree": 0}, "mean_difference": 0.32, "mean_absolute_difference_as_percent_of_the_mean_size": 18.8, "mean_absolute_difference_in_changes_between_members_as_percent_of_their_mean_size": 15.7}, "CCSD(T) against ωB97M-V": {"on_each_member's_sign": {"agree": 6, "disagree": 0}, "on_each_pair's_order": {"agree": 15, "disagree": 0}, "mean_difference": 0.128, "mean_absolute_difference_as_percent_of_the_mean_size": 11.7, "mean_absolute_difference_in_changes_between_members_as_percent_of_their_mean_size": 13.0}}}]}